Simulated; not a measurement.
{"formula": "Ti4Sn2CN", "space_group": "P-3m1", "property": "Mössbauer parameters", "of": {"nucleus": "119Sn"}, "method": {"name": "r²SCAN", "program": "dft", "known_error": "In our tests its isomer shifts missed 27 measured ones by 0.12 mm/s on average, and its splittings were typically a quarter off, and too large for tin(II)."}, "notes": ["The parameters are for atoms at rest. Velocities are for the γ ray of 23.87 keV. The splitting has the sign of eQVzz, for the excited level's tabulated quadrupole moment Q of −132 mb (Stone, IAEA, INDC(NDS)-0833, 2021).", "The isomer shift is against CaSnO₃ or SnO₂, from the density at the nucleus by a straight line that is fitted to the measured shifts of 27 sites. How well it ranks similar crystals hasn't been tested.", "Spin–orbit coupling is left out, which can move the gradients at and beside Sn. In our tests it moved some heavy elements' by next to nothing, and Bi's in Bi₂Se₃ by over half."], "values": {"sites": {"Sn": {"isomer_shift_mm_per_s": 2.02, "quadrupole_splitting_mm_per_s": 2.37, "Vzz_1e21_V_per_m2": -28.6, "asymmetry": 0, "Vzz_axis": "along c"}}}, "structure": {"cell": {"a": 3.16, "c": 13.562}, "sites": [["Ti", "2d", "1/3", "2/3", 0.0822], ["Ti", "2d", "1/3", "2/3", 0.4227], ["Sn", "2d", "1/3", "2/3", 0.7475], ["C", "1a", 0, 0, 0], ["N", "1b", 0, 0, 0.5]], "relaxed_in": "r²SCAN", "starting_structure": "a calculated one, made by putting other elements into a structure from the Materials Project or the Crystallography Open Database and relaxing it with the learned potential PET-OMat"}, "ground_state": {"method": "r²SCAN", "program": "dft", "energy_above_hull_meV_per_atom": 5, "magnetic_order": "none"}, "notes_on_the_results": {"notes": ["By Löwdin's projections, Sn's valence shell holds 1.45 s and 2.95 p electrons, of which the p orbital along the axis of Vzz holds 1.26 electrons, and the two across it 0.84 each on average. These counts move charge from anions to cations, so they compare only between sites with like neighbours, and to about 0.03 electron. In our tests such counts followed large changes of a gradient, but not always those of about 10%. In a few test crystals an s electron was worth about +3.6 mm/s of shift, and a p electron −0.4."]}, "run_times": {"this_property": ["r²SCAN single point with electric field gradients, 2 runs (8 atoms): 5 s (2,000 k-points) and 15 s (3,528 k-points) on 16 vCPUs (AMD EPYC).", "r²SCAN single point (8 atoms, 972 k-points): 19 s on 4 vCPUs (AMD EPYC).", "Together these used 6.6 vCPU-minutes."]}}